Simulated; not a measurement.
{"formula": "AlPSe3", "space_group": "C2/m", "property": "orbital make-up of the electronic states", "method": {"name": "r²SCAN+rVV10, with Löwdin's projections of the states", "program": "our DFT code", "known_error": "In our tests on 61 crystals, our DFT code and VASP agreed within 0.05 eV on a centre and 1 point on a share nine times in ten, but another choice of orbitals often changes a share by 10 to 60% of itself, and typically moves a centre by 0.1 eV, or by 0.3 for an early metal's d and 0.7 for a metal's p."}, "notes": ["Our DFT code projects the states on free atoms' orbitals, made orthogonal by Löwdin's method, and our own script averages over energy, so counts and shares are approximate.", "A shell's centre is the mean energy of the middle 80% of its filled states, over all its element's atoms, and its marks are the means around their 10% and 90% points. Its count includes its share of the bonds, so a formally empty shell has one too.", "Energies are from the valence-band top, and states are counted down to −17 eV. A shell may have gaps between its marks, so its centre is a mean and needn't be a level. Weight in a distant band can pull a mark far out, and the centre too.", "The shares of the highest filled and the lowest empty state are means over any states that are degenerate with them. Those within 0.3 eV can differ, since a flatter band nearby can outweigh that state.", "The rest of the states lies in shells that aren't named, such as most elements' outer s, or in no orbital, as between the atoms.", "These states are calculated without spin–orbit coupling, which would split Se 4p."], "caution": "The crystal's structure or ground state is in some doubt; see the notes after the results.", "structure": {"cell": {"a": 17.041, "b": 3.461, "c": 10.063, "beta": 119.92}, "sites": [["Al", "4i", 0.1631, 0, 0.411], ["P", "4i", 0.4497, 0, 0.2476], ["Se", "4i", 0.1364, 0, 0.9165], ["Se", "4i", 0.299, 0, 0.3894], ["Se", "4i", 0.4281, 0, 0.7921]], "relaxed_in": "r²SCAN+rVV10", "starting_structure": "a calculated one from the Alexandria database"}, "values": {"filled_shells": {"Al 3p": {"electrons_per_atom": 1.7, "centre_eV": null, "lower_mark_eV": null, "upper_mark_eV": -1.7}, "P 3p": {"electrons_per_atom": 3.0, "centre_eV": null, "lower_mark_eV": null, "upper_mark_eV": -1.5}, "Se 4p": {"electrons_per_atom": 4.4, "centre_eV": -2.86, "lower_mark_eV": -6.1, "upper_mark_eV": -0.7}}, "shares_within_0.3_eV_of_the_valence_band_top_percent": {"Se 4p": 88, "P 3p": 6, "Al 3p": 1, "the rest": 5}, "shares_within_0.3_eV_of_the_conduction_band_bottom_percent": {"Se 4p": 34, "P 3p": 31, "Al 3p": 5, "the rest": 30}, "shares_of_the_highest_filled_state_percent": {"Se 4p": 96, "Al 3p": 2, "the rest": 2}, "shares_of_the_lowest_empty_state_percent": {"Se 4p": 34, "P 3p": 27, "Al 3p": 5, "the rest": 33}}, "ground_state": {"method": "r²SCAN+rVV10", "program": "our DFT code", "energy_above_hull_meV_per_atom": 107, "magnetic_order": "none"}, "notes_on_the_results": {"notes": ["Part of Al 3p lies far down, among the s bands, which pull its lower mark down to −13.7 eV, and can pull its centre too, which comes out at −6.43 eV, so neither is given as a value.", "Part of P 3p lies far down, among the s bands, which pull its lower mark down to −11.2 eV, and can pull its centre too, which comes out at −4.39 eV, so neither is given as a value.", "The remaining notes are on the crystal's structure and ground state.", "At its size, the gap in r²SCAN+rVV10 is typically 20 to 40% too narrow, by our tests, and can be under half the real one."]}, "run_times": {"this_property": ["Our DFT code, r²SCAN+rVV10 single point with density of states (10 atoms, 9×9×9 k-mesh, 17×17×17 k-mesh for the density of states): 2.0 min on 16 vCPUs (AMD EPYC)."]}}